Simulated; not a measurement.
{"reaction": "[Ir(H₂O)₆]³⁺ + C₃H₄N₂ ⇌ [Ir(C₃H₄N₂)(H₂O)₅]³⁺ + H₂O", "what": "Binding of C₃H₄N₂, to give Ir(III) with 1 × pyrazole, at a net charge of +3", "ligand": {"name": "pyrazole", "as_a_neutral_molecule": "C₃H₄N₂", "SMILES_without_its_movable_protons,_and_with_its_donors_numbered": "c1cc[n-:1][n:2]1"}, "about": "An equilibrium in water at 25 °C and infinite dilution, of the sort that decides what wet etches, cleans and polishes dissolve and keep in solution. A complex here has one central atom, and is given in its lowest form found, with whatever number of bound waters that has. Ions and ligands are crossed to fill series, so many of these species would really precipitate, polymerise or react further, or form too slowly to be seen, and none of that is considered.", "series": ["Binding of C₃H₄N₂, to give M(III) with 1 × pyrazole, at a net charge of +3", "Binding of L, with a charge of 0, to give Ir(III) with 1 × L, at a net charge of +3", "Binding of C₃H₄N₂, to give Ir(III) with n × pyrazole, at a net charge of +3"], "method": {"solvent": "There are two models of the water, both inside a continuum. The fuller one gives each solute 12 explicit outer waters, beyond any that are bound to its centre. The other has no outer waters. The continuum has no hydrogen bonds, and hydrates small or highly charged ions too weakly, so without outer waters a reaction that neutralises charge is often too favourable by many powers of ten.", "structures": "The learned potential OrbMol-v2, with a cheap continuum and corrections from DFT, searched the number of bound waters, the donors, the protons' places, the shape and the conformation. The lowest forms were then relaxed in B3LYP-D4 by PySCF, in C-PCM water with SMD's radii, with def2-SVP on H to F, def2-TZVP on heavier atoms (less the main groups' f functions), and diffuse functions on N, chalcogens and halogens. They were ranked by their free energy in ωB97M-V, the main method, less 8 kJ/mol for each bound water, which is our estimate of its gain from outer waters. The lowest was given outer waters, as were any close second and any likely form with one or two more bound waters, which may last only among outer ones. The lowest of those was then taken, by that method and the potential's vibrations, or by DFT's own where those were in doubt. It's used in every method. The model with no outer waters uses the form from which that cluster was begun, which needn't be its own lowest. Except under its clusters, a species is described below as it is with no outer waters.", "outer_waters": "The learned potential searched about 250 arrangements of the outer waters on that form, and B3LYP-D4 relaxed the whole of the likeliest cluster in which the solute keeps its protons and ligands. Its vibrations are from one-sided differences of DFT's forces, less the potential's estimate of their anharmonic error. A solute X has the chemical potential of X(H₂O)₁₂, less that of (H₂O)₁₂ at a twelfth of the liquid's concentration. One minimum so stands for the liquid's many arrangements. Bound waters may come off as it relaxes, which leaves more than 12 outer ones, and those further ones are subtracted at water's own chemical potential. The solute's conformation isn't searched again among the waters, so it may keep an inner hydrogen bond that they would really open. A free ligand, or an ion with only water's ligands, usually has the mean of two or three independent searches. Any CCSD(T) value with outer waters is ωB97M-V's, plus what CCSD(T) changes in the reaction without them, in which each proton is for this counted as H₃O⁺ less H₂O. There is none if a species has another form among the waters.", "free_energies": "All methods share the terms for nuclear motion: a rigid rotor with B3LYP-D4's unscaled harmonic vibrations, from differences of its forces, with Grimme's free-rotor entropy for modes under about 100 cm⁻¹. Small imaginary wavenumbers, which waters' nearly free turns often give, count as real. The terms include the spin's multiplicity and the symmetry number, which for a complex and its clusters is that of its donors on the nearest ideal polyhedron, halved if it's chiral and its ligand isn't. A linear complex has the whole molecule's, if that is larger. Other forms, conformers and orbital degeneracy aren't counted. Solutes are at 1 mol/L, and water is the pure liquid.", "energies": "Final energies are single points by PySCF, in the def2-TZVPD basis with density fitting, in SMD's continuum of water at 25 °C, with SMD18's radii for Br and I and at least 2 Å for each metal. Elements past Kr have def2's scalar-relativistic core potentials, and there is no other relativity, no spin–orbit coupling and no counterpoise correction. The second continuum is C-PCM, with 1.2 times the van der Waals radii (1.32 Å for H, and at least 2.4 Å for metals) and no surface tensions. The values in a vacuum are on the same structures. There most ions with two or more negative charges don't bind their last electrons, which only the basis holds in. CCSD(T) is a composite estimate of its basis limit in a vacuum, with ωB97M-V's solvation energy added: Hartree–Fock in quadruple zeta, MP2's correlation extrapolated from triple and quadruple zeta (both by PySCF), and Psi4's DLPNO-CCSD(T) less its local MP2 in triple zeta, with its normal cut-offs, but for a tight one on pairs and looser ones on triples. The bases are jun-cc-pV(n+d)Z for H, B to F and Al to Cl, cc-pwCVnZ for the d block, and aug-cc-pwCVnZ less its highest diffuse shell for the heavier p block, with core potentials from Cu on. The d block's outer cores and the heavier p block's d shells are correlated, and other cores are frozen. On 14 small reactions of ours, the local approximation was 0.014 eV (0.6% of their mean size) from canonical CCSD(T) on average, and at most 0.04 eV (3%), and bound every complex a little too weakly.", "water": "With outer waters, a water molecule's chemical potential is the step from (H₂O)₁₂ to (H₂O)₁₃, by the means of about 16 searches of each. Without them, it's that of one molecule in the continuum, at 55.34 mol/L.", "properties": "Charges, spins and Wiberg's bond orders are of ωB97M-V's orbitals in SMD, in intrinsic atomic orbitals that are built on the free atoms' Hartree–Fock orbitals. The frontier levels are that calculation's too, where the lowest empty one is often a diffuse state, and the dipole is about the centre of mass.", "tests": "Of 464 species that were searched again with twice the starts, 13 came out over 14 kJ/mol lower with outer waters, which is 2.5 powers of ten in a constant, and 13 as much higher. The largest fall was 25 kJ/mol. Of 925 searches of outer waters on ions that had several, 1 ended over 25 kJ/mol above their middle one, or the lower of two. Such a stray is left out, but wouldn't be noticed in a complex with a ligand, which nearly always has only one. In 189 reactions with no outer waters, ωB97M-V/def2-QZVPPD was 2.9 kJ/mol from the main method on average (4.2% of their free energies' mean size). In 189 reactions with no outer waters, ωB97M-V by Psi4 was 0.9 kJ/mol from the main method on average (1.3% of their free energies' mean size).", "runs": "The runs below include those on rival forms, whose warnings needn't apply to the forms that are used."}, "results": [{"model": "with 12 outer waters", "equation": "[Ir(H₂O)₆]³⁺ + C₃H₄N₂ ⇌ [Ir(C₃H₄N₂)(H₂O)₅]³⁺ + H₂O", "known_error": "Against 553 binding constants that were measured, or follow from measured constants, ωB97M-V's values with 12 outer waters were 2.5 powers of ten off on average (50% of their mean size), with a mean error of +1.8. The other methods' average misses were: PBE0-D3(BJ) 3.3, r²SCAN-D4 2.9, CCSD(T) 2.5 (on 131). Between like-charged cases that differ only in the ion or the ligand, the 2741 changes were off by 67% of their measured mean size, and 92% of the 1754 of a power of ten or more had the right sign. Within one oxidation state, the 2708 changes were off by 67% of their measured mean size, and 92% of the 1736 of a power of ten or more had the right sign. The check of ωB97M-V, whose marks were 2 powers of ten, 50% and 85%, was missed. For the 270 with a ligand that we class, like this one, as binding by one donor, the mean error was +0.3, with a standard deviation of 1.9. Too few have this case's charges or this ion or this ligand to give an error for those.", "scatter": "Independent searches of one solute's outer waters scatter by about 6 kJ/mol, which here is a standard deviation of about 1.3 in the value.", "log₁₀ K of binding": {"ωB97M-V": 10.1, "PBE0-D3(BJ)": 10.7, "r²SCAN-D4": 10.8, "CCSD(T)": 11.1}, "agreement": "The 4 methods agree in sign, and span 1.0, or 10% of ωB97M-V's value. They share the structures and the model of the water, whose errors aren't in that spread."}, {"model": "with no outer waters", "equation": "[Ir(H₂O)₆]³⁺ + C₃H₄N₂ ⇌ [Ir(C₃H₄N₂)(H₂O)₅]³⁺ + H₂O", "known_error": "Against 553 binding constants that were measured, or follow from measured constants, ωB97M-V's values with no outer waters were 9.3 powers of ten off on average (185% of their mean size), with a mean error of +9.3. The other methods' average misses were: PBE0-D3(BJ) 10.0, r²SCAN-D4 10.1, LC-ωPBE-D3(BJ) 10.4, CCSD(T) 9.1 (on 188). Between like-charged cases that differ only in the ion or the ligand, the 2741 changes were off by 121% of their measured mean size, and 93% of the 1754 of a power of ten or more had the right sign. Within one oxidation state, the 2708 changes were off by 120% of their measured mean size, and 93% of the 1736 of a power of ten or more had the right sign. The check of ωB97M-V, whose marks were 2 powers of ten, 50% and 85%, was missed. For the 270 with a ligand that we class, like this one, as binding by one donor, the mean error was +6.9, with a standard deviation of 5.1. Too few have this case's charges or this ion or this ligand to give an error for those.", "log₁₀ K of binding": {"ωB97M-V": 11.7, "PBE0-D3(BJ)": 13.1, "r²SCAN-D4": 12.8, "LC-ωPBE-D3(BJ)": 13.2, "CCSD(T)": 12.7}, "agreement": "The 5 methods agree in sign, and span 1.5, or 13% of ωB97M-V's value. They share the structures and the model of the water, whose errors aren't in that spread.", "in_another_continuum": {"ωB97M-V in C-PCM": 14.1}}], "free_energy's_parts_kJ_per_mol": {"ωB97M-V energy in a vacuum": -225.6, "ωB97M-V SMD solvation": 147.4, "B3LYP-D4 nuclear motion, with spin and symmetry": 11.7, "total with no outer waters": -66.6, "ωB97M-V change to the model with outer waters": 9.1, "total with 12 outer waters": -57.4}, "species": [{"species": "[Ir(H₂O)₆]³⁺", "spin": "singlet", "spins_tried": ["singlet"], "coordination_number": 6, "shape": "octahedral", "bonds_to_the_centre": [{"donor": "H₂O", "B3LYP-D4_lengths_Å": [2.059, 2.059, 2.06, 2.06, 2.06, 2.06], "ωB97M-V_bond_orders": [0.39, 0.39, 0.39, 0.39, 0.39, 0.39]}], "ωB97M-V_charges_e": {"Ir": 1.42, "H₂O, on average": 0.26}, "most_positive_proton": {"on": "O", "ωB97M-V_charge_e": 0.458, "B3LYP-D4_bond_length_Å": 0.976}, "ωB97M-V_levels_eV": {"highest filled": -10.728, "lowest empty": 0.213}, "ωB97M-V_dipole_D": 6.64, "ωB97M-V_SMD_solvation_energy_kJ_per_mol": -2016.6, "CCSD_T1_diagnostic": 0.0139, "B3LYP-D4_zero_point_energy_kJ_per_mol": 412.2, "B3LYP-D4_symmetric_stretch_of_the_bonds_to_the_centre_cm⁻¹": 523, "symmetry_number": 24, "searched": {"relaxations by the learned potential": 264, "constitutions ranked by DFT": 4, "forms that DFT began to relax": 5}, "its_clusters_with_outer_waters": [{"hydrogen_bonds_given_to_the_outer_waters": 12, "hydrogen_bonds_taken_from_them": 3, "ωB97M-V_charge_on_them_e": 0.99, "B3LYP-D4_bonds_to_the_centre_Å": {"H₂O": [2.054, 2.056, 2.067, 2.069, 2.071, 2.079]}, "ωB97M-V_chemical_potential_less_that_with_no_outer_waters_kJ_per_mol": -102.0}, {"hydrogen_bonds_given_to_the_outer_waters": 12, "hydrogen_bonds_taken_from_them": 2, "ωB97M-V_charge_on_them_e": 0.99, "B3LYP-D4_bonds_to_the_centre_Å": {"H₂O": [2.05, 2.05, 2.054, 2.073, 2.081, 2.084]}, "ωB97M-V_chemical_potential_less_that_with_no_outer_waters_kJ_per_mol": -105.2}, {"hydrogen_bonds_given_to_the_outer_waters": 12, "hydrogen_bonds_taken_from_them": 3, "ωB97M-V_charge_on_them_e": 1.0, "B3LYP-D4_bonds_to_the_centre_Å": {"H₂O": [2.056, 2.058, 2.064, 2.066, 2.076, 2.078]}, "ωB97M-V_chemical_potential_less_that_with_no_outer_waters_kJ_per_mol": -105.7}]}, {"species": "C₃H₄N₂", "spin": "singlet", "the_ligands'_movable_protons_are_on": {"ring N": 1}, "most_positive_proton": {"on": "N", "ωB97M-V_charge_e": 0.366, "B3LYP-D4_bond_length_Å": 1.018}, "ωB97M-V_most_negative_donor's_charge_e": -0.34, "ωB97M-V_levels_eV": {"highest filled": -9.419, "lowest empty": 1.356}, "ωB97M-V_dipole_D": 3.29, "ωB97M-V_SMD_solvation_energy_kJ_per_mol": -28.4, "CCSD_T1_diagnostic": 0.012, "B3LYP-D4_zero_point_energy_kJ_per_mol": 186.8, "symmetry_number": 1, "searched": {"relaxations by the learned potential": 132, "constitutions ranked by DFT": 1, "forms that DFT began to relax": 1}, "its_clusters_with_outer_waters": [{"hydrogen_bonds_given_to_the_outer_waters": 1, "hydrogen_bonds_taken_from_them": 2, "ωB97M-V_charge_on_them_e": -0.06, "ωB97M-V_chemical_potential_less_that_with_no_outer_waters_kJ_per_mol": 16.0}, {"hydrogen_bonds_given_to_the_outer_waters": 1, "hydrogen_bonds_taken_from_them": 2, "ωB97M-V_charge_on_them_e": -0.07, "ωB97M-V_chemical_potential_less_that_with_no_outer_waters_kJ_per_mol": 16.1}, {"hydrogen_bonds_given_to_the_outer_waters": 1, "hydrogen_bonds_taken_from_them": 2, "ωB97M-V_charge_on_them_e": -0.06, "ωB97M-V_chemical_potential_less_that_with_no_outer_waters_kJ_per_mol": 13.5}]}, {"species": "[Ir(C₃H₄N₂)(H₂O)₅]³⁺", "spin": "singlet", "spins_tried": ["singlet"], "coordination_number": 6, "shape": "octahedral", "opposite_each_other": ["H₂O and H₂O", "H₂O and H₂O", "H₂O and ring N of C₃H₄N₂"], "bonds_to_the_centre": [{"donor": "ring N of C₃H₄N₂", "B3LYP-D4_lengths_Å": [2.015], "ωB97M-V_bond_orders": [0.53]}, {"donor": "H₂O", "B3LYP-D4_lengths_Å": [2.061, 2.063, 2.063, 2.064, 2.096], "ωB97M-V_bond_orders": [0.39, 0.39, 0.39, 0.39, 0.32]}], "ωB97M-V_charges_e": {"Ir": 1.37, "C₃H₄N₂": 0.35, "H₂O, on average": 0.26}, "the_ligands'_movable_protons_are_on": {"ring N": 1}, "most_positive_proton": {"on": "O", "ωB97M-V_charge_e": 0.459, "B3LYP-D4_bond_length_Å": 0.976}, "ωB97M-V_levels_eV": {"highest filled": -9.767, "lowest empty": 0.202}, "ωB97M-V_dipole_D": 11.08, "ωB97M-V_SMD_solvation_energy_kJ_per_mol": -1866.8, "CCSD_T1_diagnostic": 0.0148, "B3LYP-D4_zero_point_energy_kJ_per_mol": 536.8, "symmetry_number": 4, "searched": {"relaxations by the learned potential": 176, "constitutions ranked by DFT": 4, "forms that DFT began to relax": 7}, "B3LYP-D4_harmonic_wavenumbers_cm⁻¹": "77i 11i 62 81 101 118 134 143 165 166 180 206 210 216 240 255 287 296 456 475 478 499 519 550 622 632 645 662 666 667 680 778 830 843 854 891 892 913 921 938 969 1060 1083 1142 1213 1298 1407 1455 1527 1568 1597 1602 1606 1611 1638 3270 3280 3288 3582 3680 3680 3684 3688 3699 3748 3749 3750 3754 3767", "B3LYP-D4_atoms_Å": "Ir 0.000 0.000 0.000; C 3.043 0.315 2.806; C 2.816 1.679 2.665; C 1.784 1.788 1.720; N 1.417 0.562 1.317; N 2.187 -0.320 1.984; H 3.741 -0.247 3.422; H 3.327 2.490 3.178; H 1.296 2.669 1.313; O 0.155 1.833 -0.934; O -1.449 -0.598 -1.392; O -0.113 -1.828 0.949; O 1.433 -0.719 -1.300; O -1.447 0.800 1.231; H -0.131 -2.586 0.334; H -1.262 0.710 2.185; H 0.359 1.763 -1.885; H 2.070 -1.342 -0.903; H -1.917 0.144 -1.818; H -2.330 0.411 1.089; H 1.046 -1.185 -2.066; H 2.058 -1.323 1.850; H -0.897 -1.922 1.522; H -0.660 2.366 -0.868; H -2.142 -1.179 -1.027", "its_clusters_with_outer_waters": [{"hydrogen_bonds_given_to_the_outer_waters": 10, "hydrogen_bonds_taken_from_them": 1, "ωB97M-V_charge_on_them_e": 0.84, "B3LYP-D4_bonds_to_the_centre_Å": {"ring N of C₃H₄N₂": [2.013], "H₂O": [2.058, 2.064, 2.07, 2.072, 2.095]}, "ωB97M-V_chemical_potential_less_that_with_no_outer_waters_kJ_per_mol": -89.0}], "the_first_cluster's_B3LYP-D4_atoms_Å": "Ir 0.000 0.000 0.000; C 3.436 -0.711 2.203; C 3.314 0.630 2.548; C 2.185 1.091 1.850; N 1.664 0.088 1.130; N 2.431 -0.996 1.352; H 4.153 -1.476 2.493; H 3.956 1.201 3.213; H 1.726 2.075 1.828; O 0.054 2.056 -0.230; O -1.737 -0.170 -1.159; O 0.002 -2.052 0.227; O 1.120 -0.272 -1.722; O -1.095 0.290 1.719; H -0.137 -2.494 -0.645; H -0.748 -0.260 2.491; H 0.395 2.262 -1.142; H 0.795 -1.073 -2.203; H -1.870 0.576 -1.812; H -2.047 0.026 1.564; H 1.021 0.524 -2.322; H 2.178 -1.887 0.927; H -0.652 -2.418 0.906; H -0.852 2.486 -0.200; H -2.539 -0.179 -0.578; O -2.300 3.273 -0.399; H -2.218 4.238 -0.347; H -2.994 3.020 0.268; O 0.668 2.056 -2.832; H 1.203 2.627 -3.438; H -0.276 2.114 -3.099; O 0.039 -2.662 -2.417; H 0.577 -3.390 -2.767; H -0.781 -2.672 -2.937; O -3.548 -0.103 0.840; H -3.909 0.794 1.072; H -4.206 -0.762 1.109; O -1.502 -2.979 2.144; H -2.444 -2.759 2.064; H -1.166 -2.406 2.869; O -1.266 0.753 5.486; H -2.074 0.495 5.955; H -1.555 1.413 4.812; O -6.426 3.662 1.933; H -6.972 3.224 2.606; H -6.369 4.584 2.230; O 2.255 3.591 -4.424; H 2.140 3.440 -5.375; H 2.116 4.545 -4.311; O -0.286 -1.086 3.782; H -0.607 -0.485 4.509; H 0.679 -1.138 3.871; O -4.012 2.444 1.504; H -4.865 2.899 1.707; H -3.427 2.546 2.288; O -2.081 1.933 -2.759; H -2.314 2.545 -2.019; H -2.829 1.944 -3.376; O -1.902 2.439 3.346; H -1.404 3.271 3.353; H -1.444 1.866 2.694"}], "run_times": ["a search by a learned potential (OrbMol-v2, with a cheap continuum), with single points by B3LYP-D4 in C-PCM water in PySCF, 3 runs (3 to 19 atoms): 18 to 113 s each on 8 vCPUs (AMD EPYC, Intel Xeon).", "relaxation of the likeliest forms by B3LYP-D4 in C-PCM water, in PySCF, 2 runs (19 to 25 atoms): 425 to 769 s each on 8 vCPUs (AMD EPYC).", "a search by a learned potential (OrbMol-v2, with a cheap continuum), with single points and forces by B3LYP-D4 in C-PCM water in PySCF, 2 runs (19 to 25 atoms): 163 to 458 s each on 8 vCPUs (AMD EPYC).", "relaxation of the likeliest forms by B3LYP-D4 in C-PCM water, in PySCF, 2 runs (3 to 9 atoms): 17 to 26 s each on 4 vCPUs (AMD EPYC).", "vibrations by B3LYP-D4 in C-PCM water, in PySCF, 2 runs (3 to 9 atoms): 5 to 80 s each on 4 vCPUs (AMD EPYC, Intel Xeon).", "def2-TZVPD single points in PySCF, in four functionals in SMD water, and in ωB97M-V also in C-PCM and a vacuum, 10 runs (3 to 25 atoms): 11 to 872 s each on 4 vCPUs (AMD EPYC, Intel Xeon).", "vibrations by B3LYP-D4 in C-PCM water, in PySCF, 2 runs (19 to 25 atoms): 270 to 966 s each on 16 vCPUs (AMD EPYC, Intel Xeon).", "a search of outer waters by a learned potential (OrbMol-v2, with a cheap continuum), 7 runs (45 to 61 atoms): 487 to 1,152 s each on 32 vCPUs (AMD EPYC, Intel Xeon).", "relaxation with outer waters by B3LYP-D4 in C-PCM water, in PySCF, 7 runs (45 to 61 atoms): 387 to 1,221 s each on 16 vCPUs (AMD EPYC).", "vibrations with outer waters by B3LYP-D4 in C-PCM water, in PySCF, 12 runs (45 to 61 atoms): 1,292 to 2,470 s each on 32 vCPUs (AMD EPYC, Intel Xeon).", "def2-TZVPD single points in PySCF, in three functionals in SMD water, 6 runs (45 to 55 atoms): 629 to 1,397 s each on 16 vCPUs (AMD EPYC).", "def2-TZVPD single points in PySCF, in three functionals in SMD water (61 atoms): 1,171 s on 32 vCPUs (Intel Xeon)."]}